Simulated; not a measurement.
{"formula": "Zr8CoNi2", "space_group": "I4/mmm", "property": "magnetic ground state among collinear orders", "method": {"name": "r²SCAN", "program": "dft", "known_error": "On metals of V to Ni other than oxides and halides in our tests, it told rightly whether a magnet has a net moment or is an antiferromagnet in 82 of 96, made strong magnets' net moments 14% too large on average, and gave moments to 13 of 22 that have no magnetic order. Its competing phases and elements may have used any of our builds. Put on one zero, their energies agreed within 0.13 meV per atom in nine of ten, but about one magnetic run in fifty ended in another state."}, "notes": ["The moments are spins alone, and a site's is that within a sphere whose radius is about 0.4 of its atom's shortest bond.", "A label such as Zr1 counts that element's sites, in the structure's order.", "r²SCAN puts the magnetic metals Cr, Fe and Co too low in energy beside many of their compounds, so one that has been made can seem unstable, most of all where that element is among its competing phases.", "Plain r²SCAN's moments in the antiferromagnetic metals that we tested were about right where the measured ones are large, but 1 to 2 μB too high where those are about 2 μB or less. Plain r²SCAN also gives moments, small or large, to many metals that have no magnetic order."], "caution": "Some of these results are doubtful; see the notes after them.", "structure": {"cell": {"a": 4.534, "c": 21.24}, "sites": [["Zr", "4e", 0, 0, 0.1722], ["Zr", "4e", 0, 0, 0.3244], ["Zr", "8g", 0, 0.5, 0.0728], ["Co", "2a", 0, 0, 0], ["Ni", "4d", 0, 0.5, 0.25]], "relaxed_in": "r²SCAN", "starting_structure": "a calculated one from the Alexandria database"}, "values": {"magnetic_order": "antiferromagnetic", "kind_of_order_is_decided_in_this_method": true, "net_moment_μB_per_formula_unit": 0.0, "site_moments_μB": {"Zr1": [0.03, -0.03], "Zr3": [0.05, -0.05, 0.02, -0.02], "Co": [1.1, -1.1], "Ni": [0.21, -0.21]}, "list_of_orders": [{"order": "the ground state's order (spins opposed in half of the Co–Co pairs at 4.53 Å and half at 11.09 Å)", "energy_meV_per_magnetic_atom": -21}, {"order": "spins opposed in all of the Co–Co pairs at 4.53 Å and half at 11.09 Å", "energy_meV_per_magnetic_atom": -3.7}, {"order": "parallel spins", "energy_meV_per_magnetic_atom": 0}, {"order": "spins opposed in none of the Co–Co pairs at 4.53 Å and all at 11.09 Å", "energy_meV_per_magnetic_atom": 12.8}]}, "ground_state": {"method": "r²SCAN", "program": "dft", "energy_above_hull_meV_per_atom": 114}, "notes_on_the_results": {"notes": ["By their coarse meshes of k-points, the list's energies can be several meV off.", "Spins are opposed in half of the Co–Co pairs at 4.53 Å and in all at 6.41 Å. The spins form alternating (101) layers, 4.4 Å apart.", "This is the lowest state found from five collinear starts. The list's distances and energies, per Co, are from rougher runs with fewer k-points, on the structure relaxed from parallel spins. With the two compared states relaxed and with the full k-points, this state lies 21 meV per Co below parallel spins. The list leaves out the state without moments, which lies at +32."]}}